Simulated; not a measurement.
{"formula": "ZnCo2O4", "space_group": "Fd-3m", "property": "relaxed structure and ground state", "method": {"name": "AM05", "program": "VASP 6.6.1", "in_general": "The crystal is relaxed with density functional theory in VASP, a plane-wave PAW code, using AM05, a GGA functional, with spin. DFT starts from a learned potential's guess (PET-MAD or PET-OMat) where that lies near the starting structure, and from the starting structure too where the guess goes far. A few collinear magnetic orders are tried wherever a moment survives, and the relaxation keeps the starting symmetry unless such an order lowers it. All this is at 0 K, for perfectly ordered crystals, without zero-point energy, spin–orbit coupling, a Hubbard U or long-range dispersion forces. VASP gives the energies, forces and stresses, and our own optimiser moves the atoms and the cell, with the stress corrected for the finite cutoff."}, "values": {"volume_Å3_per_atom": 9.3, "density_g_per_cm3": 6.31, "band_gap_eV": 0.64, "least_direct_gap_eV": 0.64, "magnetic_order": "none"}, "structure": {"origin_choice": 2, "cell": {"a": 8.045}, "sites": [["Zn", "8a", 0.125, 0.125, 0.125], ["Co", "16d", 0.5, 0.5, 0.5], ["O", "32e", 0.2648, 0.2648, 0.2648]], "relaxed_in": "AM05", "starting_structure": "a calculated one from the Materials Project", "before_relaxation": {"space_group": "Fd-3m", "origin_choice": 2, "cell": {"a": 8.067}, "sites": [["Zn", "8a", 0.125, 0.125, 0.125], ["Co", "16d", 0.5, 0.5, 0.5], ["O", "32e", 0.2641, 0.2641, 0.2641]]}}, "notes_on_the_results": {"notes": ["Relaxed ZnCo₂O₄: space group Fd-3m, 14 atoms in the primitive cell, 9.30 Å³ per atom, 6.31 g/cm³", "Neighbours: Zn has 4 O at 1.95 Å [ZnO₄ tetrahedron]. Co has 6 O at 1.90 Å [CoO₆ octahedron, angles 83 to 97°]. O has 3 Co at 1.90 Å and 1 Zn at 1.95 Å. The shortest Co–Co distance is 2.84 Å, Zn–Co 3.34 Å and Zn–Zn 3.48 Å.", "Elemental O couldn't be calculated in AM05, so there is no formation energy.", "Magnetism: no moments. No lower state came from starting with parallel or opposed spins.", "Band gap (AM05): 0.64 eV, direct, at a point near k = (0.92, 0, 0). Here k is in the reciprocal axes of the conventional cell."]}, "run_times": {"this_calculation": ["VASP, AM05 single point, 7 runs (14 atoms): from 20 s (4×4×4 k-mesh, light settings) to 20 min (5×5×5 k-mesh, spin-polarised, light settings) on 16 vCPUs, summing to 25 min.", "VASP, AM05 single point, 2 runs (28 atoms, 54 k-points, spin-polarised, light settings): 2.9 to 34 min each on 32 vCPUs (Intel Xeon).", "The learned potential PET-OMat, finite-difference Hessian to precondition DFT's relaxation (14 atoms): 19 s on 4 vCPUs (AMD EPYC).", "VASP, AM05 relaxation (14 atoms, 4×4×4 k-mesh, 3 steps): 66 s on 16 vCPUs (Intel Xeon).", "VASP, AM05 single point with band energies (14 atoms, 6×6×6 k-mesh, bands at 84 k-points): 3.4 min on 16 vCPUs (AMD EPYC).", "Together these used 28 vCPU-hours."]}}